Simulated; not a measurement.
{"formula": "Cu3InTe4", "space_group": "P-4m2", "property": "Bader charges", "method": {"name": "r²SCAN+rVV10, with Bader's analysis of the density", "program": "our DFT code", "known_error": "In our tests on over 100 crystals, our DFT code's and VASP's mean charges of an element differed by 0.01 e in the median, and by about 0.3 e at most, in perchlorates, where our DFT code's match a calculation with all the electrons."}, "notes": ["Sites are numbered by element in the order of the structure's list, and are given only where an element's atoms differ by 0.05 e or more.", "A Bader charge is not an oxidation state: in a salt it's usually smaller, and in an alloy it also counts how the atoms share the space.", "Our own script averages the atoms' charges, and gives any maximum of the density on a bond between two like atoms of a non-metal or metalloid to those atoms.", "Electrons between the atoms, as in an electride, count as an atom's unless the density has a maximum there.", "The values leave out spin–orbit coupling."], "structure": {"cell": {"a": 4.262, "c": 11.912}, "sites": [["Cu", "1a", 0, 0, 0], ["Cu", "2f", 0.5, 0.5, 0.2309], ["In", "1d", 0, 0, 0.5], ["Te", "2g", 0, 0.5, 0.114], ["Te", "2g", 0, 0.5, 0.6521]], "relaxed_in": "r²SCAN+rVV10", "starting_structure": "a calculated one from the Alexandria database"}, "values": {"mean_charges_e": {"Cu": 0.21, "In": 0.77, "Te": -0.35}, "charges_of_unlike_sites_e": {"Te1": -0.26, "Te2": -0.44}, "mean_basin_volumes_Å3": {"Cu": 16.5, "In": 24.4, "Te": 35.6}}, "ground_state": {"method": "r²SCAN+rVV10", "program": "our DFT code", "energy_above_hull_meV_per_atom": 36, "magnetic_order": "none"}, "run_times": {"this_property": ["Our DFT code, r²SCAN+rVV10 single point with Bader charges (8 atoms, 384 k-points): 39 s on 4 vCPUs (AMD EPYC)."]}}